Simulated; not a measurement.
{"property": "core-level binding energies and their shifts (XPS)", "surface": "bare amorphous Al₂O₃", "species": "AlMe2Cl (chlorodimethylaluminium), after a reaction on the surface. It is split into C2H6Al (bonded to the surface's Al and O) and Cl (bonded to the surface's Al). Within the adsorbate 1 Al–Cl bond opened. Within the slab 1 Al–O bond formed.", "structure_from": "r²SCAN+rVV10 in our DFT code relaxed it, after a search with a learned potential. That search was for the whole adsorbate and met this product on the way, so other products may lie lower, and the barrier to it wasn't calculated. In that functional it lies at -3.29 eV from the clean slab and the free adsorbate.", "series": ["Core levels of the products of the adsorption of the methylaluminium chlorides on bare amorphous Al₂O₃, changing the number of Cl", "Core levels of the products of the adsorption of compounds of Al on bare amorphous Al₂O₃, changing the ligands", "Core levels of the products of the adsorption of AlMe2Cl on bare Al₂O₃, changing its form and face", "Core levels of the products of the adsorption of AlMe2Cl on amorphous Al₂O₃, changing how the surface is ended"], "slab": "The slab was cut from a glass that the learned potential PET-MAD-S 1.6 quenched from the melt, and that r²SCAN+rVV10 relaxed to zero stress. Its lower part is held, and carries three split water molecules. That potential placed the water, and annealed the slab, and r²SCAN+rVV10 then chose among several forms. Here its cell has 37 Al, 57 O, 12 H, 2 C and Cl in all, on 1.11 nm², which makes 0.90 of the added species per nm². This is one patch of 1.1 nm² of one glass, whose sites differ from each other and from other patches'.", "definition": "A binding energy is the energy that takes one electron out of that atom's core shell, with the other electrons relaxed and the nuclei held, as in the main line of an X-ray photoelectron spectrum (XPS). It counts from the clean face's vacuum level, with the substrate's own lines held where they are on the clean face, as spectra are aligned in practice. A measured spectrum counts from the sample's Fermi level, and so lies several eV lower, so it's the distances between the lines here, the substrate's included, that compare with one. A shift is this line less the other, so that a positive one is a higher binding energy. Its initial-state part is the change in the depth of the shell's Kohn–Sham level without a hole, and its final-state part is the rest, which is negative where the hole is better screened. Satellites, multiplets and vibrations are left out.", "method": "Plane-wave PAW DFT in VASP 6.6.1, in r²SCAN, HSE06 and PBEsol, all on that one structure, with a cutoff of 450 eV, real-space projectors, Gaussian smearing of 0.05 eV, the Γ point, and the Coulomb kernel cut off across the vacuum. The PAW files are Al_GW, O, H, C and Cl_GW. Each energy is the difference of two self-consistent total energies, with and without the hole (ΔSCF). The hole is spherical and has no spin, and the rest of the core is frozen. The runs have no spin. The electron leaves the slab. Our own classical correction turns the thin slab, with a hole in every cell, into a thick solid with one hole. It treats the hole as a charge in a layered dielectric (after Komsa and Pasquarello, Phys. Rev. Lett. 110, 095505, 2013), whose permittivity is the slab's own answer to a field in r²SCAN. With a hole the bands' fillings are held, with few or no empty bands, so VASP's warnings of too few bands and of their order are expected. The energy is minimised until a step gains under 3 meV, or for at most 16 steps (twice, if those still gain over 30), in PBEsol from the ground state's orbitals, and then in each other functional from the last one's. That aims at the state which grows out of the ground state, though where the hole pulls an empty level down, electrons can drift into it. Charges are Bader's, from critic2, and count the hole's own. They're only a rough guide to a shift, since a hole makes its atom's basin swell, and the border between two atoms of one element moves easily. So a species' gain of Bader electrons overstates what the hole draws from the slab, most of all where its atom is bonded to the surface. A bond here is a distance within about 0.4 Å of the sum of two covalent radii. For H that is 0.3 Å, so a line's fragment may be named without an H that bridges to the surface.", "scale": "The calculation gives only differences, so each functional is made to match one measured line of each element, which no shift depends on: Al 2p3/2 at 72.7 eV from the Fermi level in aluminium (as given by Preobrajenski et al., 2021), with HSE06 made to match r²SCAN on AlCl3 gas instead; Cl 2p3/2 at 207.39 eV in HCl gas (as given by Beach, 1985); C 1s at 290.84 eV in CH4 gas (as given by Wang and Chong, 2025); O 1s at 539.9 eV in H2O gas (as given by Ozaki et al., 2016). ", "known_errors": "Our lab check was on OH, water and small molecules on oxides, half of them on TiO₂. r²SCAN missed 14 measured shifts between two lines of one element in one sample by 0.30 eV on average, or 11% of their mean size (HSE06 by 0.31 eV and PBEsol by 0.29 eV), and by 1.1 at most, and had the right sign in 14 of the 14 of 0.2 eV or more. It missed 4 distances between lines of unlike elements by 0.34 eV on average, or 0.16% (HSE06 by 0.26 eV and PBEsol by 0.53 eV), and by 0.5 at most. That met our own marks. It had no case like this one, with such a species on this sort of substrate, so these values' errors may be larger. The scale of Al is set in a metallic crystal, and carries over to other materials less well. On such scales r²SCAN's binding energies of gases were off from measurements by -0.1 to +0.1 eV for Sn, -1.2 to -0.3 eV for Ti, -1.1 to -0.3 eV for Cr, +0.3 to +0.4 eV for Fe and +0.2 to +0.9 eV for Co (at most 0.3%), and no other element was tested. A distance between such a line and another element's has that error too, and shifts between like compounds should be surer. On the molecules by which we chose the PAW files, r²SCAN's shifts differed on average from those of all-electron PySCF, whose whole core relaxes, by 0.15 eV for Al (6%; 6 molecules; 0.09 eV in the final-state part alone), 0.09 eV for Cl (3%; 7 molecules; 0.03 eV in the final-state part alone), 0.05 eV for C (1%; 10 molecules; 0.03 eV in the final-state part alone) and 0.03 eV for O (2%; 8 molecules; 0.05 eV in the final-state part alone). In tests on a few insulators and semiconductors, a line moved by 0.03 eV on average and 0.16 at most with the holes twice as far apart, at the same coverage (21 holes, in PBEsol); by 0.03 eV on average and 0.10 at most with a thicker slab (9 holes, in PBEsol); by 0.01 eV on average and 0.08 at most with a finer k-mesh (15 holes, in PBEsol); by 0.03 eV on average and 0.13 at most with a cutoff of 600 eV and exact projectors (9 holes, in r²SCAN). Between our thin slabs of one compound, the distance of the substrate's own lines from each other varies by up to about 0.4 eV (0.7 in SrTiO₃). No shift of a surface species from a free molecule was checked against measurements, and such a one also has the error of the face's vacuum level. The lines are for this coverage, and include the field of the species in the other cells. In three PBEsol tests outside metals, a quarter of the coverage moved a line by 0.14 to 0.37 eV, or 14 to 27% of the species' change to the vacuum level. A line also depends on its structure: bonds 0.02 Å shorter moved one molecule's Hf 4f by 0.22 eV.", "not_calculated": "The lines of 1 further sort of atom in or beside the species.", "substrate": {"about": "Its own lines are of a hole on one atom near the clean slab's middle, which is only 4 Å under its outermost atoms, moved by their initial-state shifts to the mean of that element's atoms there.", "binding_energy_eV": {"Al 2p3/2": {"r²SCAN": 80.01, "HSE06": 79.96, "PBEsol": 79.77}, "O 1s": {"r²SCAN": 536.87, "HSE06": 536.83, "PBEsol": 536.89}}, "standard_deviation_of_those_atoms'_levels_in_r²SCAN_eV": {"Al": 0.31, "O": 0.49}, "electronic_permittivity_in_the_slab's_middle_in_r²SCAN": 2.8, "change_of_the_vacuum_level_from_the_clean_face's_in_r²SCAN_eV": -0.54}, "lines": [{"line": "Al 2p3/2", "atom": "Al1", "which_is": "Al in C2H6Al, bonded to 2 C, and to 2 O of the surface", "atoms_like_it_with_itself": 1, "bond_lengths_ang": {"C": [1.93, 2.07], "surface O": [1.81, 1.83]}, "height_over_the_clean_face's_outermost_heavy_atom_ang": 1.2, "binding_energy_eV": {"r²SCAN": 80.02, "HSE06": 79.98, "PBEsol": 79.86}, "shifts": [{"from": "the substrate's own line", "eV": {"r²SCAN": 0.01, "HSE06": 0.02, "PBEsol": 0.08}, "initial-state_part_in_r²SCAN_eV": -0.08, "final-state_part_in_r²SCAN_eV": 0.09}, {"from": "free AlMe2Cl's Al bonded to 2 C and Cl", "eV": {"r²SCAN": -0.43, "HSE06": -0.45, "PBEsol": -0.51}, "initial-state_part_in_r²SCAN_eV": 0.52, "final-state_part_in_r²SCAN_eV": -0.95}], "in_r²SCAN": {"bader_charge_without_and_with_the_hole_e": [2.37, 2.56], "species'_gain_of_bader_electrons_with_the_hole": 0.28, "correction_for_the_hole's_images_already_included_eV": 3.01}}, {"line": "Cl 2p3/2", "atom": "Cl2", "which_is": "Cl, bonded to Al of the surface", "atoms_like_it_with_itself": 1, "bond_lengths_ang": {"surface Al": [2.21]}, "height_over_the_clean_face's_outermost_heavy_atom_ang": 0.5, "binding_energy_eV": {"r²SCAN": 204.33, "HSE06": 204.31, "PBEsol": 204.35}, "shifts": [{"from": "free AlMe2Cl's Cl bonded to Al", "eV": {"r²SCAN": -1.02, "HSE06": -1.01, "PBEsol": -1.01}, "initial-state_part_in_r²SCAN_eV": 0.08, "final-state_part_in_r²SCAN_eV": -1.1}], "in_r²SCAN": {"bader_charge_without_and_with_the_hole_e": [-0.81, 0.0], "species'_gain_of_bader_electrons_with_the_hole": 0.15, "correction_for_the_hole's_images_already_included_eV": 2.84}}, {"line": "C 1s", "atom": "C3", "which_is": "C in C2H6Al, bonded to 3 H and Al, and to Al of the surface", "atoms_like_it_with_itself": 1, "bond_lengths_ang": {"H": [1.09, 1.1, 1.1], "Al": [2.07], "surface Al": [2.18]}, "height_over_the_clean_face's_outermost_heavy_atom_ang": 1.5, "binding_energy_eV": {"r²SCAN": 290.55, "HSE06": 290.59, "PBEsol": 290.56}, "shifts": [{"from": "free AlMe2Cl's C bonded to 3 H and Al", "eV": {"r²SCAN": 0.64, "HSE06": 0.65, "PBEsol": 0.57}, "initial-state_part_in_r²SCAN_eV": 1.55, "final-state_part_in_r²SCAN_eV": -0.91}], "in_r²SCAN": {"bader_charge_without_and_with_the_hole_e": [-0.92, -1.5], "species'_gain_of_bader_electrons_with_the_hole": 0.14, "correction_for_the_hole's_images_already_included_eV": 3.02}}, {"line": "C 1s", "atom": "C4", "which_is": "C in C2H6Al, bonded to 3 H and Al", "atoms_like_it_with_itself": 1, "bond_lengths_ang": {"H": [1.09, 1.09, 1.09], "Al": [1.93]}, "height_over_the_clean_face's_outermost_heavy_atom_ang": 2.8, "binding_energy_eV": {"r²SCAN": 289.58, "HSE06": 289.63, "PBEsol": 289.65}, "shifts": [{"from": "free AlMe2Cl's C bonded to 3 H and Al", "eV": {"r²SCAN": -0.32, "HSE06": -0.31, "PBEsol": -0.34}, "initial-state_part_in_r²SCAN_eV": 0.39, "final-state_part_in_r²SCAN_eV": -0.71}], "in_r²SCAN": {"bader_charge_without_and_with_the_hole_e": [-0.75, -1.38], "species'_gain_of_bader_electrons_with_the_hole": 0.12, "correction_for_the_hole's_images_already_included_eV": 3.21}}, {"line": "O 1s", "atom": "O5", "which_is": "surface O bonded to 2 Al, and to Al of the species", "atoms_like_it_with_itself": 2, "bond_lengths_ang": {"Al": [1.78, 1.88], "species Al": [1.83]}, "height_over_the_clean_face's_outermost_heavy_atom_ang": 0.1, "binding_energy_eV": {"r²SCAN": 537.28, "HSE06": 537.25, "PBEsol": 537.32}, "shifts": [{"from": "the substrate's own line", "eV": {"r²SCAN": 0.41, "HSE06": 0.43, "PBEsol": 0.43}, "initial-state_part_in_r²SCAN_eV": 0.3, "final-state_part_in_r²SCAN_eV": 0.11}], "in_r²SCAN": {"bader_charge_without_and_with_the_hole_e": [-1.67, -0.94], "range_of_the_like_atoms'_initial-state_shifts_from_this_one_eV": [0.0, 0.11], "correction_for_the_hole's_images_already_included_eV": 2.86}}, {"line": "Al 2p3/2", "atom": "Al6", "which_is": "surface Al bonded to 4 O, and to Cl of the species", "atoms_like_it_with_itself": 1, "bond_lengths_ang": {"O": [1.81, 1.81, 1.86, 1.91], "species Cl": [2.21]}, "height_over_the_clean_face's_outermost_heavy_atom_ang": -1.0, "binding_energy_eV": {"r²SCAN": 80.39, "HSE06": 80.34, "PBEsol": 80.13}, "shifts": [{"from": "the substrate's own line", "eV": {"r²SCAN": 0.38, "HSE06": 0.38, "PBEsol": 0.36}, "initial-state_part_in_r²SCAN_eV": 0.37, "final-state_part_in_r²SCAN_eV": 0.01}], "in_r²SCAN": {"bader_charge_without_and_with_the_hole_e": [2.48, 2.86], "correction_for_the_hole's_images_already_included_eV": 2.72}}, {"line": "Al 2p3/2", "atom": "Al7", "which_is": "surface Al bonded to 3 O, and to C of the species", "atoms_like_it_with_itself": 1, "bond_lengths_ang": {"O": [1.68, 1.77, 1.78], "species C": [2.18]}, "height_over_the_clean_face's_outermost_heavy_atom_ang": -0.2, "binding_energy_eV": {"r²SCAN": 80.32, "HSE06": 80.3, "PBEsol": 80.12}, "shifts": [{"from": "the substrate's own line", "eV": {"r²SCAN": 0.31, "HSE06": 0.34, "PBEsol": 0.34}, "initial-state_part_in_r²SCAN_eV": 0.12, "final-state_part_in_r²SCAN_eV": 0.19}], "in_r²SCAN": {"bader_charge_without_and_with_the_hole_e": [2.46, 2.83], "correction_for_the_hole's_images_already_included_eV": 2.82}}, {"line": "Al 2p3/2", "atom": "Al8", "which_is": "surface Al bonded to 5 O", "atoms_like_it_with_itself": 1, "bond_lengths_ang": {"O": [1.81, 1.83, 1.84, 1.87, 1.89]}, "height_over_the_clean_face's_outermost_heavy_atom_ang": -2.4, "binding_energy_eV": {"r²SCAN": 80.06, "HSE06": 80.0, "PBEsol": 79.82}, "shifts": [{"from": "the substrate's own line", "eV": {"r²SCAN": 0.04, "HSE06": 0.04, "PBEsol": 0.04}, "initial-state_part_in_r²SCAN_eV": -0.07, "final-state_part_in_r²SCAN_eV": 0.11}], "in_r²SCAN": {"bader_charge_without_and_with_the_hole_e": [2.51, 2.97], "correction_for_the_hole's_images_already_included_eV": 2.6}}], "agreement_of_the_functionals": {"shifts_whose_sign_they_agree_on": 7, "shifts_whose_sign_they_disagree_on": 0, "other_shifts_within_0.1_eV_of_zero_in_one_or_more": 2, "their_mean_span": "0.04 eV, or 10% of the shifts' mean size"}, "clean_face's_top_atoms'_binding_energies_in_r²SCAN_eV": ["O bonded to 3 Al, 0.7 Å deep: 536.45", "O bonded to 3 Al, 1.3 Å deep: 537.56", "Al bonded to 4 O, 1.8 Å deep: 80.06", "O bonded to 2 Al, 1.2 Å deep: 535.84", "O bonded to 2 Al, 0.9 Å deep: 536.95", "Al bonded to 5 O, 0.9 Å deep: 79.80", "Al bonded to 5 O, 2.2 Å deep: 80.39", "Al bonded to 3 O, 0.5 Å deep: 79.98"], "structure": {"about": "In Å, with z along the outward normal. The atoms with lines are numbered, and the rest of the species and the slab's nearest atoms follow.", "cell_ang": [[10.363, 0.0, 0.0], [-0.074, 10.699, 0.0], [0.0, 0.0, 24.0]], "atoms": ["Al1 0.00 0.00 0.00", "Cl2 -1.88 -3.34 -0.66", "C3 2.00 0.39 0.36", "C4 -0.94 -0.46 1.62", "O5 -0.30 1.47 -1.04", "Al6 -0.44 -2.59 -2.16", "Al7 1.44 1.65 -1.32", "Al8 1.64 -3.87 -3.56", "H 2.34 -0.65 0.27", "H 1.91 0.62 1.43", "H 2.91 0.95 0.07", "H -0.84 0.30 2.39", "H -0.57 -1.40 2.04", "H -2.00 -0.61 1.42", "O 2.47 2.95 -1.60", "O 1.98 0.46 -2.52", "O 0.69 -3.75 -5.10", "O 0.11 -4.28 -2.51", "O -0.44 -0.91 -1.50", "O 2.11 -5.63 -3.71", "O 1.18 -2.19 -2.98", "O 3.46 -3.68 -3.92", "Al -1.43 0.53 -2.21", "O -1.53 -2.39 -3.72", "O -2.61 1.92 -2.43", "Al 0.90 -0.55 -3.49", "O -0.53 0.53 -3.73", "Al 3.80 -5.47 -4.54", "Al -1.16 -5.23 -3.15", "Al 1.51 -4.57 -6.51", "Al 3.67 0.23 -2.88", "Al -3.23 -1.96 -3.31", "O -4.22 -3.36 -2.71", "O 4.81 1.53 -2.34", "Al 1.05 -6.86 -4.35", "Al -0.99 -3.28 -5.21", "Al 3.95 3.21 -2.45", "O 4.18 -1.29 -2.36"]}, "run_times": ["the ground state of a slab in VASP, in PBEsol and then r²SCAN and then HSE06, with its answer to a field (109 atoms): 1,057 s on 16 vCPUs (AMD EPYC).", "a core hole of a slab in VASP, in PBEsol and then r²SCAN and then HSE06, 8 runs (109 atoms): 424 to 552 s each on 16 vCPUs (AMD EPYC, Intel Xeon)."]}